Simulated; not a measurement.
{"formula": "PtTiF6", "space_group": "C2/m", "property": "electric field gradients and quadrupole couplings", "method": {"name": "r²SCAN+rVV10", "program": "dft", "known_error": "In our tests on 74 crystals, 83 quadrupole couplings of various elements lay typically 10% from the measured ones, and within 25% four times in five, though small ones can be far off."}, "notes": ["The gradients are for atoms at rest. Vzz is the tensor's principal value of largest size. A coupling is the size of eQVzz/h, for the isotope's tabulated quadrupole moment Q (Stone, IAEA, INDC(NDS)-0833, 2021). A site's number counts its element's sites in the structure's order.", "Spin–orbit coupling is left out, which can move the gradients at and beside Pt. In our tests it moved some heavy elements' by next to nothing, and Bi's in Bi₂Se₃ by over half.", "The remaining notes are on the crystal's structure and ground state.", "In our tests on compounds of Rh, Ir, Pd, Pt or Au with oxygen or a halogen, the gap in r²SCAN+rVV10 was typically 30 to 50% narrower than HSE06's, which may itself be too wide.", "With spin–orbit coupling a gap in r²SCAN+rVV10 is usually too narrow, so it needn't be nearer the real one than the gap without."], "structure": {"cell": {"a": 8.783, "b": 5.49, "c": 4.705, "beta": 109.68}, "sites": [["Pt", "2a", 0, 0, 0], ["Ti", "2d", 0, 0.5, 0.5], ["F", "4i", 0.3175, 0, 0.5903], ["F", "8j", 0.0895, 0.2514, 0.7993]], "relaxed_in": "r²SCAN+rVV10", "starting_structure": "a calculated one from the Alexandria database"}, "values": {"sites": {"Pt": {"Vzz_1e21_V_per_m2": null}, "Ti": {"Vzz_1e21_V_per_m2": -11.3, "asymmetry": 0.08, "Vzz_axis": "towards a neighbouring F", "isotope": "49Ti", "quadrupole_coupling_size_MHz": 67.7, "highest_NQR_line_MHz": 14.5}, "F1": {"Vzz_1e21_V_per_m2": 1.55, "asymmetry": 0.52}, "F2": {"Vzz_1e21_V_per_m2": 15.7, "asymmetry": 0.19}}}, "ground_state": {"method": "r²SCAN+rVV10", "program": "dft", "energy_above_hull_meV_per_atom": 94, "magnetic_order": "none"}, "notes_on_the_results": {"notes": ["In 10²¹ V/m², Vzz comes out as −49.7 (asymmetry 0.02) at Pt. That isn't given as a value, since it's what is left of large parts that cancel, on which our codes have disagreed.", "The remaining notes are on the crystal's structure and ground state.", "The crystal's relaxation began in space group P-1 with 8 atoms in the primitive cell, and ended within 0.03 Å of the higher symmetry of space group C2/m."]}, "run_times": {"this_property": ["r²SCAN+rVV10 single point with electric field gradients (8 atoms, 392 k-points): 8 s on 16 vCPUs (AMD EPYC)."]}}